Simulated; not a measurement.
{"formula": "RaTa2V2O11", "space_group": "R-3m", "property": "relaxed structure and formation energy", "method": {"name": "r²SCAN", "program": "dft", "known_error": "On oxides and halides in our tests, it missed measured formation enthalpies by 0.07 eV per atom and volumes by 1% on average."}, "notes": ["DFT took every step of the relaxation. No distortion of lower symmetry was looked for, except any that an order of spins or orbitals brings, so the crystal may be unstable against one.", "The values with spin–orbit coupling rest on a further run, with no atom moved. All the others leave it out.", "The hull is built from a list of measured and predicted phases of these elements, in the same method. Most of those were relaxed by a learned potential and then loosely by DFT, which in a few left the potential's cell as it was.", "In our tests the cohesive energies of 22 transition metals missed by 0.4 eV per atom on average, and a compound carries its elements' errors in proportion.", "A label such as O1 counts that element's sites, in the structure's order.", "The formation energy is relative to bcc Ra, bcc Ta, bcc V and O₂ molecules.", "Our list of phases has no other structure of this formula, so none was compared.", "Nearly all the compounds of Ra from which the hull is built are copies of like elements' compounds, so a missing competing phase is likelier than usual.", "Radium has no stable isotope, so this crystal is radioactive.", "In our tests on thirteen oxides of pentavalent V, the gap in r²SCAN was from 13% narrower than the measured one to 30% wider, and more often wider.", "With spin–orbit coupling a gap in r²SCAN is usually too narrow, so it needn't be nearer the real one than the gap without."], "structure": {"cell": {"a": 5.558, "c": 28.954}, "sites": [["Ra", "3a", 0, 0, 0], ["Ta", "6c", 0, 0, 0.1315], ["V", "6c", 0, 0, 0.4011], ["O", "6c", 0, 0, 0.3443], ["O", "9d", 0.5, 0, 0.5], ["O", "18h", 0.1617, 0.8383, 0.0854]], "relaxed_in": "r²SCAN", "before_relaxation": {"source": "a guess, made by putting other elements into another crystal's structure, with its cell estimated from like compounds, by learned potentials and a fit to DFT's volumes", "space_group": "R-3m", "cell": {"a": 5.591, "c": 28.699}, "sites": [["Ra", "3a", 0, 0, 0], ["Ta", "6c", 0, 0, 0.1306], ["V", "6c", 0, 0, 0.398], ["O", "6c", 0, 0, 0.3394], ["O", "9d", 0.5, 0, 0.5], ["O", "18h", 0.1612, 0.8388, 0.0832]]}}, "values": {"formation_energy_eV_per_atom": -2.979, "energy_above_hull_meV_per_atom": 0, "cohesive_energy_eV_per_atom": 6.6, "band_gap_eV": 3.07, "gap_is_direct": true, "least_direct_gap_eV": 3.07, "density_g_per_cm3": 5.57, "volume_Å3_per_atom": 16.14, "magnetic_order": "none", "formation_energy_with_spin_orbit_eV_per_atom": -2.976, "band_gap_with_spin_orbit_eV": 2.97, "least_direct_gap_with_spin_orbit_eV": 2.97, "dimensions_of_bonding": 3, "is_polar": false, "nearest_neighbours_Å": {"V–O": 1.65, "Ta–O": 1.9, "Ra–O": 2.92}, "neighbours": {"Ra": "12 O (6 at 2.92 and 6 at 3.22 Å)", "Ta": "6 O (3 at 1.90 and 3 at 2.05 Å) [TaO₆ octahedron, angles 82 to 94°]", "V": "4 O (1 at 1.65 and 3 at 1.73 Å) [VO₄ tetrahedron]", "O1": "1 V at 1.65 Å and 3 Ra at 3.22 Å", "O2": "2 Ta at 1.90 Å (180° apart)", "O3": "1 V at 1.73 Å, 1 Ta at 2.05 Å (V–O–Ta 157°) and 1 Ra at 2.92 Å"}, "shortest_distances_of_other_pairs_Å": {"Ta–V": 3.7, "Ra–V": 3.76, "Ta–Ta": 3.8, "Ra–Ta": 3.81}, "lowest_mixture_of_other_formulas": [{"formula": "TaVO5", "space_group": "Pnma", "share_of_atoms": 0.383, "formation_energy_eV_per_atom": -2.834, "structure_is_from": "the Materials Project"}, {"formula": "Ra2V2O7", "space_group": "P-1", "share_of_atoms": 0.344, "formation_energy_eV_per_atom": -2.999, "structure_is_by_analogy": true}, {"formula": "Ta9VO25", "space_group": "I-4", "share_of_atoms": 0.273, "formation_energy_eV_per_atom": -3.051, "structure_is_from": "the Materials Project"}], "energy_above_that_mixture_meV_per_atom": -29}, "notes_on_the_results": {"notes": ["Through its 12 O, Ra shares faces with 2 Ta, and edges with 6 Ra and 6 V. Through its 6 O, Ta shares a face with 1 Ra, and corners with 3 Ta (Ta–O–Ta 180°) and 3 V. Through its 4 O, V shares edges with 3 Ra, and corners with 3 Ta.", "The relaxed crystal is itself among the listed phases, one built by analogy with a form of BaTa₂V₂O₁₁.", "No moments survive from a start with parallel spins.", "The band gap is direct, at Γ. The valence bands are as high at the zone-boundary point k = (0, 0, 1.5), to within 0.01 eV. Here k is in the reciprocal axes of the conventional cell."]}, "run_times": {"relaxation_and_ground_state": ["r²SCAN single point, 3 runs (16 atoms): from 14 s (36 k-points) to 39 s (196 k-points) on 4 vCPUs (Intel Xeon), summing to 89 s.", "r²SCAN relaxation (16 atoms, 32 k-points, 6 steps): 43 s on 4 vCPUs (Intel Xeon).", "r²SCAN single point with band energies, 2 runs (16 atoms, 32 k-points): 13 s (bands at 8 k-points) and 33 s (bands at 46 k-points) on 4 vCPUs (Intel Xeon).", "r²SCAN+SOC single point with band energies, 2 runs (16 atoms, 36 k-points): 38 s (bands at 8 k-points) and 1.9 min (with a search for the band edges over many further k-points) on 16 vCPUs (Intel Xeon).", "Together these used 53 vCPU-minutes."]}}